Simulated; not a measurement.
{"formula": "Fe2Ni", "space_group": "Pnma", "property": "magnetic moments under pressure", "method": {"name": "r²SCAN, from cells of slightly less and more volume with the shape and atoms relaxed, at 0 K", "program": "dft", "known_error": "In our tests of r²SCAN on three strongly magnetic metals, the net moment's fall with pressure was within 12% of the measured one in two of them, but three times too small in YFe₂, and in 29 crystals whose d ln m/d ln V was 1 or more, another meta-GGA found no magnetic order in half, and typically differed by a factor of two in the rest."}, "notes": ["The remaining notes are on the crystal's structure and ground state.", "r²SCAN puts the magnetic metals Cr, Fe and Co too low in energy beside many of their compounds, so one that has been made can seem unstable, most of all where that element is among its competing phases.", "r²SCAN can give a metal moments that are too large, or that the real one lacks, and can choose the wrong order."], "values": {"log_moment_slope_with_log_volume": 0.49, "hydrostatic_bulk_modulus_GPa": 185}, "measured": ["Measured on Fe2Ni (alloy, Fm-3m): bulk modulus 101.6 GPa (298 K, adiabatic)."], "structure": {"cell": {"a": 5.196, "b": 3.415, "c": 7.76}, "sites": [["Fe", "4c", 0.1266, 0.25, 0.0778], ["Fe", "4c", 0.1247, 0.25, 0.7407], ["Ni", "4c", 0.1217, 0.25, 0.414]], "relaxed_in": "r²SCAN", "starting_structure": "a calculated one from the Alexandria database"}, "ground_state": {"method": "r²SCAN", "program": "dft", "energy_above_hull_meV_per_atom": 53, "magnetic_order": "ferromagnetic"}, "notes_on_the_results": {"notes": ["With 2% less and more volume (steps of 0.02 in ln V), and the shape and atoms relaxed, in the same magnetic order, the pressure changes by +3.88 and −3.50 GPa, which is a bulk modulus of 185 GPa. Each 1% of volume changes a by 0.33%, b by 0.35% and c by 0.32%.", "The integral of the spin density's size, which is 2.37 μB per atom, changes by −0.97% when squeezed and by +0.99% when stretched, so d ln m/d ln V is 0.49. The net moment changes by −0.048 and +0.052 μB per formula unit.", "The remaining notes are on the crystal's structure and ground state.", "Another structure of this formula, one from Alexandria in space group Cmcm, lies 16 meV per atom below the crystal."]}, "run_times": {"this_property": ["r²SCAN relaxation in a fixed cell, 8 runs (12 atoms, 660 k-points, spin-polarised): from 26 s (1 step) to 2.4 min (3 steps) on 16 vCPUs (Intel Xeon), summing to 8.3 min."]}}